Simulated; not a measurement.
{"formula": "BeO", "space_group": "P4_2/mnm", "property": "Seebeck coefficient against doping and temperature", "of": {"carriers": "electrons"}, "method": {"name": "Boltzmann equation at a constant relaxation time, on HSE06's bands with spin–orbit coupling, as our own script fitted them to its levels and r²SCAN's", "program": "The DFT code and BoltzTraP2 26.3.1"}, "notes": ["BoltzTraP2 interpolated the bands from 157 k-points that symmetry leaves distinct, and misses further points near the edges by about 2 meV.", "Each mass is that of one parabolic band with as many electrons and the same conductivity or Seebeck coefficient.", "The values without an axis are for grains of all orientations side by side.", "While one sign of carrier conducts, the coefficient depends on how the relaxation time changes with energy, and not on its length. The second set of values has scattering in proportion to the density of states, which in doped crystals missed measurements by more, nearly always falling short, and sometimes had the wrong sign.", "The highest power factor is sought among the dopings of 10¹⁷ to 10²¹ per cm³ that give the coefficient the carriers' own sign, and leave the Fermi level within 0.5 eV of the gap.", "Doping only moves the Fermi level in the static crystal's bands, which is crude at 10²¹ per cm³. Phonon drag and polarons are left out, and whether the crystal can be so doped or so heated isn't calculated.", "The remaining notes are on the crystal's structure and ground state.", "A real form can lie above another if it is made at high pressure or temperature. DFT can also misrank two forms, as r²SCAN puts rutile above anatase, and hcp Co above bcc.", "The gap in r²SCAN is typically 20 to 30% too narrow, by our tests."], "caution": "Some of these results are doubtful; see the notes after them.", "structure": {"cell": {"a": 4.604, "c": 2.683}, "sites": [["Be", "4f", 0.1733, 0.1733, 0], ["O", "4g", 0.1889, 0.8111, 0]], "relaxed_in": "r²SCAN", "starting_structure": "a calculated one from the Materials Project"}, "values": {"net_doping_per_cm3": [1e+18, 1e+19, 1e+20, 1e+21], "seebeck_coefficient_microvolt_per_K": {"300 K": [-422, -230, -78, null], "600 K": [-513, -317, -139, null], "900 K": [-567, -370, -183, null]}, "seebeck_coefficient_with_scattering_by_density_of_states_microvolt_per_K": {"300 K": [-372, -185, -52, null], "600 K": [-463, -269, -100, null], "900 K": [-516, -319, -138, null]}, "seebeck_coefficient_by_axis_microvolt_per_K": {"a": {"300 K": [-422, -230, -78, null], "600 K": [-512, -316, -138, null], "900 K": [-566, -369, -182, null]}, "c": {"300 K": [-423, -231, -79, null], "600 K": [-514, -318, -140, null], "900 K": [-569, -372, -185, null]}}, "conductivity_over_relaxation_time_1e18_per_ohm_m_s": {"300 K": [0.048, 0.48, 4.6, null], "600 K": [0.046, 0.46, 4.5, null], "900 K": [0.045, 0.45, 4.4, null]}, "conductivity_over_relaxation_time_by_axis_1e18_per_ohm_m_s": {"a": {"300 K": [0.046, 0.46, 4.4, null], "600 K": [0.044, 0.44, 4.3, null], "900 K": [0.043, 0.43, 4.2, null]}, "c": {"300 K": [0.052, 0.52, 5.1, null], "600 K": [0.051, 0.51, 5.0, null], "900 K": [0.05, 0.49, 4.8, null]}}, "fermi_level_above_the_conduction_band_bottom_eV": {"300 K": [-0.06, 0.01, 0.13, null], "600 K": [-0.18, -0.06, 0.11, null], "900 K": [-0.32, -0.13, 0.08, null]}, "conductivity_mass_in_electron_masses": {"300 K": [0.59, 0.59, 0.61, null], "600 K": [0.61, 0.61, 0.63, null], "900 K": [0.63, 0.63, 0.64, null]}, "seebeck_mass_in_electron_masses": {"300 K": [0.57, 0.58, 0.59, null], "600 K": [0.58, 0.58, 0.59, null], "900 K": [0.59, 0.59, 0.6, null]}, "highest_power_factor_over_relaxation_time_1e10_W_per_m_K2_s": {"300 K": 3.2, "600 K": 8.7, "900 K": 16}, "doping_at_that_power_factor_per_cm3": {"300 K": 4e+19, "600 K": 1e+20, "900 K": 2e+20}, "seebeck_coefficient_at_that_power_factor_microvolt_per_K": {"300 K": -130, "600 K": -134, "900 K": -135}, "gap_of_these_bands_eV": 9.14}, "ground_state": {"method": "r²SCAN", "program": "dft", "energy_above_hull_meV_per_atom": 15, "magnetic_order": "none"}, "notes_on_the_results": {"notes": ["The bands are r²SCAN's, corrected by a fit to HSE06's own levels at 69 k-points. Near the edges the fit misses a point that is left out of it by about 3 meV, on average.", "The bands have a gap of 9.14 eV, against a gap of 8.09 eV in r²SCAN with spin–orbit coupling.", "Within 0.3 eV of their bottom, the conduction bands have minima at Γ (one valley).", "A null Seebeck coefficient at one doping is where the Fermi level would lie over 0.5 eV beyond the gap, which wasn't calculated.", "The remaining notes are on the crystal's structure and ground state.", "The crystal lies 15 meV per atom above another structure of this formula, a measured one (COD 9008861) in space group P6_3mc."], "on_the_method": {"known_error": "In our only tests with gaps over 1 eV in r²SCAN, on three oxides and TiCoSb, whose gaps reach 2.2 eV, it fell short of all 14 measured coefficients, typically by a third."}}, "run_times": {"this_property": ["r²SCAN+SOC single point with band energies (8 atoms, 160 k-points, bands at 80 k-points): 7 s on 16 vCPUs (AMD EPYC).", "r²SCAN+SOC single point with band energies, 4 runs (8 atoms, 160 k-points): from 5 s (bands at 4 k-points) to 11 s (bands at 56 k-points) on 4 vCPUs (AMD EPYC), summing to 32 s.", "Gaussian-process model of a hybrid's correction to the bands, 3 runs: 1 to 2 s each on 4 vCPUs (AMD EPYC), summing to 4 s.", "HSE06+SOC single point with band energies, 2 runs (8 atoms, 108 k-points, light settings): 20 s (bands at 28 k-points) and 38 s (bands at 20 k-points) on 16 vCPUs.", "BoltzTraP2, band interpolation and Boltzmann transport (8 atoms, 6 bands, 157 irreducible k-points): 6 s on 4 vCPUs (AMD EPYC).", "BoltzTraP2, band interpolation and search for valleys (8 atoms, 6 bands, 157 irreducible k-points): 3 s on 4 vCPUs (AMD EPYC).", "Together these used 20 vCPU-minutes."]}}